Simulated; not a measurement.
{"formula": "TiNb2Ge", "space_group": "Cmcm", "property": "optical response and colour of a metal", "method": {"name": "r²SCAN", "program": "dft", "known_error": "In our tests on 21 metals, its reflectance near 633 nm missed the measured one by 4 percentage points in the median, but by 19 to 28 in copper, TiN and AuAl₂, and in an earlier test by 38 in VN."}, "notes": ["The spectrum is that of independent particles, without local fields or spin–orbit coupling. The free electrons' damping isn't calculated, but taken as 0.1 eV. The transitions between bands are smeared by 0.1 eV, and their lifetimes, which would smooth peaks and dips, are left out.", "A reflectance is a flat surface's at normal incidence, and the colour is that of its mirror reflection in daylight. They and ε are means over polarisations. The film is free-standing and has that mean ε, and the sunlight is AM1.5G. The sphere is far smaller than the wavelength, and a value for a range is a mean over photon energy.", "The lowest plasmon is taken as the first energy at which ε₁ rises through zero with an ε₂ under 2, or under 5 if that zero is sharp. The strongest peak of energy loss can lie far higher. Over 8 eV ε₁ often grazes zero, so the plasmon can be many eV wide, and another zero could have counted. Its energy hasn't been tested against measurement."], "structure": {"cell": {"a": 3.521, "b": 19.228, "c": 4.083}, "sites": [["Ti", "4c", 0, 0.1939, 0.25], ["Nb", "4c", 0, 0.5688, 0.25], ["Nb", "4c", 0, 0.9395, 0.25], ["Ge", "4c", 0, 0.3295, 0.25]], "relaxed_in": "r²SCAN", "starting_structure": "a calculated one from the Alexandria database"}, "values": {"unscreened_plasma_energy_of_free_electrons_eV": 3.76, "least_unscreened_plasma_energy_over_polarisations_eV": 2.74, "polarisation_of_plasmon_and_onset": "along a", "lowest_plasmon_eV": 19.47, "interband_onset_eV": null, "reflectance_percent": {"450 nm": 51, "550 nm": 55, "633 nm": 59, "650 nm": 60}, "permittivity_at_633_nm": {"ε1": -3.9, "ε2": 22}, "interband_ε2": {"0.5 eV": 100, "0.75 eV": 54, "1 eV": 50, "1.25 eV": 42, "1.5 eV": 35, "2 eV": 22, "3 eV": 16, "5 eV": 12}, "plasmonic_quality_−ε1/ε2_at_633_nm": 0.17, "colour_CIELAB": {"L*": 79, "a*": 1, "b*": 5, "C*": 5}, "sunlight_absorbed_by_an_opaque_piece_percent": 38, "daylight_through_a_10_nm_film_percent": 22, "width_of_hyperbolic_range_eV": 0.0, "absorption_of_a_small_sphere_in_water_um2_per_um3": {"400 to 700 nm": 14, "700 to 1350 nm": 3.9}, "mean_interband_ε2_from_800_to_2500_nm": 52}, "ground_state": {"method": "r²SCAN", "program": "dft", "energy_above_hull_meV_per_atom": 56, "magnetic_order": "none"}, "notes_on_the_results": {"notes": ["The free electrons' plasma energy is 3.76 eV (4.3 along a, 2.7 along b and 4.0 along c). The plasmon is given for light polarised along a, where the crystal conducts best. That polarisation's ε₁ first rises through zero at 0.97 eV, but with an ε₂ of 50 that is too damped to count as a plasmon. The lowest zero that is sharp, or has little loss, is the plasmon at 19.47 eV.", "For light polarised along a, the ε₂ of the transitions between bands is already over 1 at 0.3 eV, the lowest energy that is looked at, so no onset is given. A clear window, in which it stays under 1 just above the plasmon, is looked for only where the plasmon lies under 5 eV.", "At 633 nm, by axis, ε is −4.3 + 20i along a, 0.59 + 22i along b and −7.9 + 26i along c. Depending on the polarisation, it reflects 58% along a, 55% along b and 64% along c, a contrast of 9 points.", "The absorption of a small sphere of it in water has no strong, clear peak between 0.5 and 5 eV, but rises to 45 μm² per μm³ by 5 eV. The sphere's plasmon needs ε₁ near −3.5 and a small ε₂.", "From 0.71 eV to 1.34 eV, ε₁ is negative for one polarisation and positive for another, and that is the widest of several such stretches. But to count as hyperbolic it has to be larger in size than ε₂ in both, and no such range is 0.05 eV wide. Within that stretch it comes nearest at 0.84 eV, where ε is −6.8 + 48i along a, 5.7 + 51i along b and −19 + 58i along c."]}, "run_times": {"this_property": ["r²SCAN single point with independent-particle optics (8 atoms, 432 k-points, 126 bands, k·p interpolation between the k-points): 2.2 min on 4 vCPUs (AMD EPYC)."]}}